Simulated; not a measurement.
{"formula": "Sc2ZrRu5Si2", "space_group": "P4/mbm", "property": "electric field gradients and quadrupole couplings", "method": {"name": "r²SCAN", "program": "dft", "known_error": "In our tests on 74 crystals, 83 quadrupole couplings of various elements lay typically 10% from the measured ones, and within 25% four times in five, though small ones can be far off."}, "notes": ["The gradients are for atoms at rest. Vzz is the tensor's principal value of largest size. A coupling is the size of eQVzz/h, for the isotope's tabulated quadrupole moment Q (Stone, IAEA, INDC(NDS)-0833, 2021). A site's number counts its element's sites in the structure's order."], "caution": "Some of these results are doubtful; see the notes after them.", "structure": {"cell": {"a": 9.834, "c": 3.23}, "sites": [["Sc", "4g", 0.1725, 0.6725, 0], ["Zr", "2a", 0, 0, 0], ["Ru", "2c", 0, 0.5, 0.5], ["Ru", "8j", 0.0707, 0.2109, 0.5], ["Si", "4g", 0.3731, 0.8731, 0]], "relaxed_in": "r²SCAN", "starting_structure": "a calculated one from the Alexandria database"}, "values": {"sites": {"Sc": {"Vzz_1e21_V_per_m2": -1.87, "asymmetry": 0.85, "Vzz_axis": "at right angles to c (towards a neighbouring Si)", "isotope": "45Sc", "quadrupole_coupling_size_MHz": 9.94, "highest_NQR_line_MHz": 1.97}, "Zr": {"Vzz_1e21_V_per_m2": -2.26, "asymmetry": 0.0, "isotope": "91Zr", "quadrupole_coupling_size_MHz": 9.61, "highest_NQR_line_MHz": 2.88}, "Ru1": {"Vzz_1e21_V_per_m2": 8.51, "asymmetry": 0.43, "isotope": "101Ru", "quadrupole_coupling_size_MHz": 94.7, "highest_NQR_line_MHz": 27.5}, "Ru2": {"Vzz_1e21_V_per_m2": -5.53, "asymmetry": 0.66, "isotope": "101Ru", "quadrupole_coupling_size_MHz": 61.5, "highest_NQR_line_MHz": 17.2}, "Si": {"Vzz_1e21_V_per_m2": 0.54, "asymmetry": 0.45}}}, "ground_state": {"method": "r²SCAN", "program": "dft", "energy_above_hull_meV_per_atom": 23, "magnetic_order": "none"}, "notes_on_the_results": {"notes": ["At Zr, Ru1, Ru2 and Si, a coarser mesh of k-points may change the gradient by up to a quarter, or by 0.04 × 10²¹ V/m² where it is small.", "Where the asymmetry is near 1, Vzz's sign and axis say little."]}, "run_times": {"this_property": ["r²SCAN single point with electric field gradients, 2 runs (20 atoms): 15 s (600 k-points) and 18 s (288 k-points) on 16 vCPUs."]}}